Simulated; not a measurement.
{"formula": "Sr3PdIrO6", "space_group": "C2/c", "property": "surface energy and band edges", "of": {"face": "(0 1 0)", "termination": "Sr2O2, with Sr at 0.23 Å beneath it as cut"}, "method": {"name": "r²SCAN on a slab, with HSE06 for the band edges that are marked so", "program": "dft", "known_error": "Magnets with a gap are untested, and on ten faces of other crystals ionisation energies were on average 0.8 eV too low in r²SCAN and 0.4 eV off in HSE06, and up to 1.7 and 1.1 too low."}, "notes": ["The slab was started in the crystal's magnetic order, and no other was tried at the face.", "The moments are sizes, for each element's outermost atoms, however deep those lie. Each is within a sphere whose radius is about 0.4 of its atom's shortest bond, so a change in that bond at the face changes the value by that alone.", "The cut breaks 25.1 Sr–O (2.49 to 2.88 Å) bonds per nm², for the two new faces together.", "The slab's atoms weren't shaken in DFT, so any distortion that orders the orbitals at the face may have been missed. In our tests with a U on six faces whose ions have a choice of orbitals, shaking lowered two surface energies, by 12 and 23%.", "The slab is bare and stoichiometric. A learned potential (PET-OMat) chose its cut and starting positions, from which r²SCAN relaxed it, with its middle held. A reconstruction may have been missed.", "The remaining notes are on the crystal's structure and ground state.", "The ground state's two gaps alone don't show whether spin–orbit coupling has inverted the bands.", "The magnetic orders were compared without spin–orbit coupling, which is strong on Ir, and can change which is lowest.", "r²SCAN can choose the wrong magnetic order, or give one to a crystal that really has none."], "caution": "Some of these results are doubtful; see the notes after them.", "values": {"surface_energy_J_per_m2": 1.05, "ionisation_energy_eV": 2.6, "electron_affinity_eV": 2.28, "ionisation_energy_hse06_eV": 3.34, "electron_affinity_hse06_eV": 1.76, "gap_at_face_eV": 0.32, "tensile_surface_stress_averaged_over_directions_N_per_m": 2.0, "outer_atoms_move_out_from_slab_middle_A": {"Sr": -0.16, "O": -0.01}, "moment_within_spheres_of_topmost_atoms_μB": {"Ir": 0.41}, "their_moment_within_spheres_in_the_crystal_μB": {"Ir": 0.45}}, "structure": {"cell": {"a": 9.442, "b": 9.793, "c": 6.757, "beta": 90.35}, "sites": [["Sr", "4e", 0, 0.5978, 0.25], ["Sr", "8f", 0.1843, 0.0763, 0.6249], ["Pd", "4e", 0, 0.1804, 0.25], ["Ir", "4c", 0.25, 0.25, 0], ["O", "8f", 0.0564, 0.1652, 0.9584], ["O", "8f", 0.153, 0.4269, 0.0658], ["O", "8f", 0.2163, 0.1801, 0.2812]], "relaxed_in": "r²SCAN", "starting_structure": "a guess, made by putting other elements into another crystal's structure, and relaxing or resizing it with learned potentials", "slab": {"atoms": 110, "thickness_A": 24.5, "surface_cell": {"a": 6.76, "b": 9.44, "gamma": 89.6}}}, "ground_state": {"method": "r²SCAN", "program": "dft", "energy_above_hull_meV_per_atom": 7, "magnetic_order": "antiferromagnetic"}, "notes_on_the_results": {"notes": ["The values leave out spin–orbit coupling, which takes the crystal's gap from 0.32 to 0.27 eV, and can move both band edges. If it inverts the bands, the real face may have states that cross the gap.", "The remaining notes are on the crystal's structure and ground state.", "Without a U, the gap in r²SCAN of a compound with moments on an open d shell can be several times too narrow."]}, "run_times": {"this_property": ["The learned potential PET-OMat, first guess at the structure, which DFT may not use (22 atoms): 10 s on 4 vCPUs (AMD EPYC).", "The learned potential PET-OMat, screening and relaxations of candidate slabs, 3 runs (at most 96 atoms): from 73 s (1 face) to 8.5 min (15 faces) on 16 vCPUs (Intel Xeon), summing to 13 min.", "r²SCAN relaxation in a fixed cell, 8 runs (spin-polarised, cell with vacuum): from 1.7 min (66 atoms, 12 k-points, 5 steps) to 11 min (110 atoms, 12 k-points, 4 steps) on 16 vCPUs, summing to 39 min.", "r²SCAN single point, 17 runs (spin-polarised): from 22 s (22 atoms, 120 k-points) to 12 min (66 atoms, 25 k-points, cell with vacuum) on 16 vCPUs, summing to 43 min.", "r²SCAN single point with band energies, 6 runs (spin-polarised): from 12 s (22 atoms, 3×3×3 k-mesh, bands at 1 k-point) to 8.2 min (66 atoms, 25 k-points, bands at 20 k-points, cell with vacuum) on 16 vCPUs, summing to 26 min.", "HSE06 single point with band energies (22 atoms, 3×3×3 k-mesh, bands at 1 k-point, spin-polarised): 45 s on 16 vCPUs (AMD EPYC).", "HSE06 single point, 4 runs (spin-polarised, cell with vacuum): from 4.2 min (44 atoms, 9 k-points) to 10 min (66 atoms, 6 k-points) on 16 vCPUs, summing to 27 min.", "Together these used 40 vCPU-hours.", "These runs were for 4 cuts of its faces together."]}}